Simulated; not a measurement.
{"formula": "Mg3In12Bi", "space_group": "P4/mmm", "property": "relaxed structure and formation energy", "method": {"name": "r²SCAN", "program": "dft", "known_error": "On alloys and other crystals with few anions or none in our tests, it missed measured formation enthalpies by 0.05 eV per atom and volumes by 1.5% on average. Its competing phases and elements may have used any of our builds. Put on one zero, their energies agreed within 0.13 meV per atom in nine of ten, but about one magnetic run in fifty ended in another state."}, "notes": ["A learned potential took the relaxation's first steps, and DFT finished it. No distortion of lower symmetry was looked for, except any that an order of spins or orbitals brings, so the crystal may be unstable against one.", "The hull is built from a list of measured and predicted phases of these elements, in the same method. Most of those were relaxed by a learned potential and then loosely by DFT, which in a few left the potential's cell as it was.", "Without spin–orbit coupling, which lowers free atoms of Tl, Pb, Bi and Po, the cohesive energy is too high.", "The states at the Fermi level are averaged over about 0.1 eV.", "A label such as Mg1 counts that element's sites, in the structure's order.", "The formation energy is relative to hcp Mg, tetragonal In and rhombohedral Bi.", "Our list of phases has no other structure of this formula, so none was compared."], "values": {"formation_energy_eV_per_atom": -0.033, "energy_above_hull_meV_per_atom": 59, "cohesive_energy_eV_per_atom": 2.3, "band_gap_eV": 0.0, "states_at_fermi_level_per_eV_per_atom": 0.41, "unenhanced_sommerfeld_coefficient_mJ_per_K2_per_mol_of_atoms": 0.96, "density_g_per_cm3": 6.82, "volume_Å3_per_atom": 25.26, "magnetic_order": "none", "formation_energy_with_spin_orbit_eV_per_atom": -0.037, "band_gap_with_spin_orbit_eV": 0.0, "states_at_fermi_level_with_spin_orbit_per_eV_per_atom": 0.41, "dimensions_of_bonding": 3, "is_polar": false, "nearest_neighbours_Å": {"In–Bi": 3.22, "In–In": 3.22, "Mg–In": 3.22}, "neighbours": {"Mg1 and Mg2": "12 In at 3.22 to 3.29 Å [cuboctahedron]", "In1 and In3": "4 Mg at 3.22 Å and 8 In at 3.26 to 3.29 Å [cuboctahedron]", "In2": "4 Bi at 3.22 Å and 8 In at 3.54 Å [cuboctahedron]", "In4": "8 In (4 at 3.22 and 4 at 3.26 Å) and 4 Mg at 3.26 Å [cuboctahedron]", "In5": "8 In (4 at 3.22, 2 at 3.29 and 2 at 3.54 Å), 2 Mg at 3.29 Å and 2 Bi at 3.54 Å [cuboctahedron]", "Bi": "12 In (4 at 3.22 and 8 at 3.54 Å) [cuboctahedron]"}, "lowest_mixture_of_other_formulas": [{"formula": "In", "space_group": "Cmce", "share_of_atoms": 0.516, "formation_energy_eV_per_atom": -0.019, "lies_below_the_elements_reference": true, "structure_is_by_analogy": true}, {"formula": "Mg2In5", "space_group": "P4/mbm", "share_of_atoms": 0.328, "formation_energy_eV_per_atom": -0.096, "structure_is_by_analogy": true}, {"formula": "Mg3Bi2", "space_group": "Ia-3", "share_of_atoms": 0.156, "formation_energy_eV_per_atom": -0.324, "structure_is_from": "the Materials Project"}], "energy_above_that_mixture_meV_per_atom": 59}, "structure": {"cell": {"a": 4.55, "c": 19.518}, "sites": [["Mg", "1a", 0, 0, 0], ["Mg", "2g", 0, 0, 0.2396], ["In", "1c", 0.5, 0.5, 0], ["In", "1d", 0.5, 0.5, 0.5], ["In", "2h", 0.5, 0.5, 0.2395], ["In", "4i", 0, 0.5, 0.1198], ["In", "4i", 0, 0.5, 0.3613], ["Bi", "1b", 0, 0, 0.5]], "relaxed_in": "r²SCAN", "before_relaxation": {"source": "a calculated one from the Alexandria database", "space_group": "P4/mmm", "cell": {"a": 4.816, "c": 18.005}, "sites": [["Mg", "1a", 0, 0, 0], ["Mg", "2g", 0, 0, 0.2436], ["In", "1c", 0.5, 0.5, 0], ["In", "1d", 0.5, 0.5, 0.5], ["In", "2h", 0.5, 0.5, 0.2439], ["In", "4i", 0, 0.5, 0.1223], ["In", "4i", 0, 0.5, 0.3657], ["Bi", "1b", 0, 0, 0.5]]}}, "notes_on_the_results": {"notes": ["The values with spin–orbit coupling rest on a further run, with no atom moved. All the others leave it out. The coupling's change in the states at the Fermi level is only rough, above all near a band's edge, since its tetrahedra aren't corrected for the bands' curvature.", "No moments survive from a start with parallel spins."]}, "run_times": {"relaxation_and_ground_state": ["The learned potential PET-MAD, first guess at the structure, which DFT may not use (16 atoms): 12 s on 4 vCPUs (AMD EPYC).", "r²SCAN single point, 3 runs (16 atoms): from 19 s (32 k-points, spin-polarised) to 34 s (98 k-points, spin-polarised, light settings) on 4 vCPUs (Intel Xeon), summing to 74 s.", "r²SCAN relaxation, 2 runs (16 atoms): 23 s (98 k-points, 10 steps) and 28 s (256 k-points, 5 steps) on 16 vCPUs (Intel Xeon).", "r²SCAN single point with band energies (16 atoms, 128 k-points, bands at 70 k-points): 26 s on 16 vCPUs (Intel Xeon).", "r²SCAN single point with density of states (16 atoms, 50 k-points, 400-point k-mesh for the density of states): 18 s on 16 vCPUs (Intel Xeon).", "r²SCAN+SOC single point with density of states (16 atoms, 50 k-points, 400-point k-mesh for the density of states): 42 s on 16 vCPUs (Intel Xeon).", "Together these used 42 vCPU-minutes."]}}